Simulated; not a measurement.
{"formula": "RbKV2O6", "space_group": "C2/c", "property": "electric field gradients and quadrupole couplings", "method": {"name": "r²SCAN", "program": "dft", "known_error": "In our tests on 74 crystals, 83 quadrupole couplings of various elements lay typically 10% from the measured ones, and within 25% four times in five, though small ones can be far off."}, "notes": ["The gradients are for atoms at rest. Vzz is the tensor's principal value of largest size. A coupling is the size of eQVzz/h, for the isotope's tabulated quadrupole moment Q (Stone, IAEA, INDC(NDS)-0833, 2021). A site's number counts its element's sites in the structure's order.", "The remaining notes are on the crystal's structure and ground state.", "In a chromate or an alkali metal's vanadate, the gap in r²SCAN can be too wide, as four were by 15 to 23% in our tests."], "caution": "Some of these results are doubtful; see the notes after them.", "values": {"sites": {"Rb": {"Vzz_1e21_V_per_m2": -3.85, "asymmetry": 0.96, "isotope": "87Rb", "quadrupole_coupling_size_MHz": 12.4, "highest_NQR_line_MHz": 7.1}, "K": {"Vzz_1e21_V_per_m2": 1.1, "asymmetry": 0.89, "isotope": "39K", "quadrupole_coupling_size_MHz": 1.6, "highest_NQR_line_MHz": 0.897}, "V": {"Vzz_1e21_V_per_m2": -4.24, "asymmetry": 0.81, "Vzz_axis": "at 34° to its shortest bond (to O)", "isotope": "51V", "quadrupole_coupling_size_MHz": 5.33, "highest_NQR_line_MHz": 1.06}, "O1": {"Vzz_1e21_V_per_m2": -3.16, "asymmetry": 0.55, "isotope": "17O", "quadrupole_coupling_size_MHz": 1.96, "highest_NQR_line_MHz": 0.558}, "O2": {"Vzz_1e21_V_per_m2": -3.33, "asymmetry": 0.65, "isotope": "17O", "quadrupole_coupling_size_MHz": 2.06, "highest_NQR_line_MHz": 0.579}, "O3": {"Vzz_1e21_V_per_m2": 3.54, "asymmetry": 0.77, "isotope": "17O", "quadrupole_coupling_size_MHz": 2.19, "highest_NQR_line_MHz": 0.602}}}, "structure": {"cell": {"a": 10.943, "b": 11.813, "c": 5.501, "beta": 93.19}, "sites": [["Rb", "4e", 0, 0.1073, 0.25], ["K", "4e", 0, 0.692, 0.25], ["V", "8f", 0.2132, 0.4204, 0.2747], ["O", "8f", 0.1374, 0.3063, 0.1937], ["O", "8f", 0.1385, 0.1034, 0.726], ["O", "8f", 0.1705, 0.4644, 0.5719]], "relaxed_in": "r²SCAN", "starting_structure": "a calculated one from the Alexandria database"}, "ground_state": {"method": "r²SCAN", "program": "dft", "energy_above_hull_meV_per_atom": 17, "magnetic_order": "none"}, "notes_on_the_results": {"notes": ["By Löwdin's projections, V's d orbitals hold 3.30 electrons, and dxy + dx²−y² − (dxz + dyz)/2 − dz² is −0.23, with z along the axis of Vzz. These counts move charge from anions to cations, so they compare only between sites with like neighbours, and to about 0.03 electron. A positive imbalance makes Vzz more positive, but uneven p orbitals, which aren't counted, often outweigh it.", "Where the asymmetry is near 1, Vzz's sign and axis say little."]}, "run_times": {"this_property": ["r²SCAN single point with electric field gradients (20 atoms, 120 k-points): 20 s on 16 vCPUs (Intel Xeon).", "r²SCAN single point (20 atoms, 120 k-points): 11 s on 16 vCPUs (Intel Xeon).", "Together these used 8.3 vCPU-minutes."]}}